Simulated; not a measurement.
{"formula": "LaY2ScIn4", "space_group": "R-3m", "property": "plasma frequency and Fermi velocity", "method": {"name": "r²SCAN", "program": "The DFT code and BoltzTraP2 26.3.1", "known_error": "In our tests on 28 metals, its plasma frequencies missed the measured ones by 13% in the median and were mostly too high, most of all in the magnets Fe and FeSn, at 1.7 and 2.6 times the measured."}, "notes": ["BoltzTraP2 interpolated the bands from 728 irreducible k-points. The sums over the Fermi surface are at 300 K, without spin–orbit coupling. The plasma frequency is Drude's, unscreened. All electrons are taken to have one mean free path λ, which isn't calculated. Correlations that make electrons heavier are left out."], "values": {"plasma_frequency_eV": 3.61, "rms_fermi_velocity_1e5_m_per_s": 4.86, "resistivity_times_mean_free_path_1e-16_ohm_m2": 21.6, "lowest_plasma_frequency_eV": 3.6, "highest_plasma_frequency_eV": 3.62, "resistivity_times_mean_free_path_along_best_axis_1e-16_ohm_m2": 21.4, "resistivity_times_mean_free_path_along_worst_axis_1e-16_ohm_m2": 22.1}, "structure": {"cell": {"a": 5.307, "c": 26.259}, "sites": [["La", "3a", 0, 0, 0], ["Y", "6c", 0, 0, 0.2487], ["Sc", "3b", 0, 0, 0.5], ["In", "6c", 0, 0, 0.1289], ["In", "6c", 0, 0, 0.3799]], "relaxed_in": "r²SCAN", "starting_structure": "a calculated one from the Alexandria database"}, "ground_state": {"method": "r²SCAN", "program": "dft", "energy_above_hull_meV_per_atom": 67, "magnetic_order": "none"}, "notes_on_the_results": {"notes": ["The plasma frequency is 3.62 eV in the ab plane and 3.60 along c, with a root mean square of 3.61. On their own k-mesh, these sums have 0.56 states per eV and atom at the Fermi level.", "The resistivity times λ is 21.4 × 10⁻¹⁶ Ω m² in the ab plane and 22.1 along c, with a harmonic mean of 21.6."]}, "run_times": {"this_property": ["r²SCAN single point with band energies (8 atoms, 256 k-points, bands at 48 k-points): 18 s on 4 vCPUs (AMD EPYC).", "r²SCAN single point with band energies, 6 runs (8 atoms, 256 k-points): from 9 s (bands at 132 k-points) to 17 s (bands at 728 k-points) on 16 vCPUs (AMD EPYC), summing to 77 s.", "BoltzTraP2, band interpolation and Boltzmann transport, 4 runs (8 atoms): from 5 s (5 bands, 48 irreducible k-points) to 11 s (6 bands, 728 irreducible k-points) on 4 vCPUs (AMD EPYC), summing to 32 s.", "Together these used 24 vCPU-minutes."]}}